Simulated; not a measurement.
{"title": "Electromigration barriers: the Hf adatom on HfSi2(001)", "crystal": {"formula": "HfSi2", "structure": "C49", "space group": "Cmcm (63)", "r²SCAN conventional cell's edges in Å, and its angles": [3.656, 14.59, 3.641, 90.0, 90.0, 90.0]}, "face": "An ideal cut, bare and relaxed, with no search for a reconstruction or segregation. It has Hf and Si outermost.", "method": "Plane-wave PAW DFT, in a periodic slab of 90 atoms, 9.3 Å thick, with its lowest layers held, about 15 Å of vacuum and a dipole correction, at the perfect crystal's lattice at 0 K, with no spin–orbit coupling or zero-point energy. The learned potential PET-MAD proposed the starting structures, and gives none of the values. Structures and vibrations are r²SCAN's, without spin, with 0.25 eV of Gaussian smearing and k-points about 0.22 Å⁻¹ apart. Energies are single points on an interpolated mesh that is twice as fine, extrapolated from 0.15 eV of smearing to none, each with a search for lower electronic and magnetic states at 0.27 Å⁻¹. PBEsol and RPBE take those structures, scaled to their own volumes of the crystal. The smooth cutoff's middle is 360 eV in r²SCAN and 360 eV in the others. The vibrations of form 2, form 3 and the saddle of hop 4 were run separately, in 26 minutes on an H100, and aren't among its listed runs.", "lab_check": "This method missed its lab check. The main method differed from 11 measured barriers of a metal's own adatom, on faces of Al, Cu, Ir, Rh and W, by 22% on average (9 too high), and gave no value for 1 more. Our limit for passing is 20%. Vacancies, formation energies and compounds' faces are unchecked.", "our_tests": "In r²SCAN, on pure metals, larger slabs moved 47 defects' easiest barriers on average by 5% of their mean size (0.29 eV at most, and 8 by over 10%), their formation energies by 10% (0.22 eV, and 22), and 39 activation energies by 4% (0.28 eV, and 7). Denser k-points moved barriers and activation energies by under 1% on average, and δD's prefactor by up to twofold. Compounds' faces weren't tested so. A search can miss a lower form or route. ", "about": "As this defect travels it carries 1 Hf atom with it. A migration barrier is the highest saddle of the lowest route found on which the defect advances without end, over the lowest form that has the same atoms, which needn't lie on that route. How much it carries depends on its number too, so the activation energy adds its formation energy, with atoms taken from or given to the bulk. That is an effective energy at 300 °C, with the chemical potentials that the bulk's single defects set at the exact composition. δD is its number per area in equilibrium, with its vibrations' entropy, times its diffusion coefficient and an atom's volume, on a terrace with no steps or thermal expansion. Neither δD nor the activation energy is given where it forms for under 0.15 eV in this slab, since a face with so cheap a defect wouldn't stay as it was cut. Rates are from classical harmonic transition-state theory, with the forms in equilibrium with each other, and are poor for barriers under about 0.15 eV. All methods use r²SCAN's vibrations of all the free atoms, in which any mode under 0.9 THz counts as that, but for a saddle's unstable one. Diffusion is that of a walk on the listed hops. A hop with no prefactor of its own takes that of r²SCAN's limiting one, and a form with no vibrations of its own takes the entropy of r²SCAN's lowest. The walk's count of parallel paths can be threefold off. The temperatures stand for a working chip, an accelerated test and the hottest step in making its wiring, at zero pressure. The current's force isn't calculated here. Lengths are in Å, volumes in Å³, charges in e and moments in μB. Bader charges are rough, and are left out where the program found their basins unstable. In r²SCAN the Hf adatom on (001) rests at 0 K as Hf on Si's site and Si adatom, which is 0.08 eV lower, and its barrier counts from there.", "search": {"about": "The potential tried the extra atom's hops, alone and in exchange with a neighbour. The defect could have at most two further misplaced atoms or empty sites, within about 5 Å, and no deeper than 1.6 Å. That width left out its displaced neighbours. It sought no saddle over 7 eV. r²SCAN screened the likely hops by single points, and refined the lowest routes by climbing-image elastic bands.", "on the potential": {"forms": 36, "elastic bands": 718}, "in r²SCAN": {"single points": 48, "relaxations": 8, "elastic bands": 6}}, "supercell": [[9.1402, -7.2948, 0.0], [9.1402, 7.2948, 0.0], [0.0, 0.0, 24.0]], "top layers of the clean face, in r²SCAN": {"Si": {"mean Bader charge": -0.68}, "Hf": {"mean Bader charge": 1.48}}, "forms, with energies over each method's lowest": [{"form": 1, "energy, eV": {"r²SCAN": 0.0, "PBEsol": 0.0, "RPBE": 0.0}, "in r²SCAN": {"parts": [{"part": "Hf on Si's site", "site's depth under the top": 0.0, "neighbours": {"Si": "1 at 2.76, 1 at 2.78, 1 at 2.80, 1 at 2.96", "Hf": "2 at 2.95"}, "Bader charge": 1.05, "moment": 0.27}, {"part": "Si adatom", "height over the top": 0.98, "straight beneath": "Hf, 2.9 down", "neighbours": {"Si": "1 at 2.38, 2 at 2.40", "Hf": "1 at 2.93"}, "Bader charge": -0.08}], "the parts' distances from each other, from an antisite's lattice site": [5.62], "other atoms far off any site, with that distance": [["Hf", 1.08]], "structure": {"elements, in order": "Si30Hf15Si30Hf16", "positions": [[12.7962, -3.644, 6.5], [1.828, 0.7756, 6.5], [10.9682, -3.6508, 8.3207], [12.7962, -0.7756, 8.3207], [12.7962, -3.644, 10.1414], [1.828, 0.7756, 10.1414], [7.3121, 3.6508, 6.5], [5.4841, 0.7756, 6.5], [5.4841, 3.644, 8.3207], [16.4523, -0.7756, 8.3207], [7.3121, 3.6508, 10.1414], [5.4841, 0.7756, 10.1414], [10.9682, 3.6508, 6.5], [9.1402, 0.7756, 6.5], [9.1401, 3.644, 8.3207], [1.828, -0.7756, 8.3207], [10.9682, 3.6508, 10.1414], [9.1402, 0.7756, 10.1414], [5.4841, -3.644, 6.5], [12.7962, 0.7756, 6.5], [12.7962, 3.644, 8.3207], [5.4841, -0.7756, 8.3207], [5.4841, -3.644, 10.1414], [12.7962, 0.7756, 10.1414], [9.1401, -3.644, 6.5], [16.4523, 0.7756, 6.5], [7.3121, -3.6508, 8.3207], [9.1401, -0.7756, 8.3207], [9.1401, -3.644, 10.1414], [16.4523, 0.7756, 10.1414], [10.9682, -1.5429, 6.5], [3.6561, 1.5429, 8.3207], [10.9682, -1.5429, 10.1414], [14.6242, -1.5429, 6.5], [7.3121, 1.5429, 8.3207], [14.6242, -1.5429, 10.1414], [9.1401, 5.7519, 6.5], [10.9682, 1.5429, 8.3207], [9.1401, 5.7519, 10.1414], [3.6561, -1.5429, 6.5], [14.6242, 1.5429, 8.3207], [3.6561, -1.5429, 10.1414], [7.3121, -1.5429, 6.5], [9.1402, -5.7519, 8.3207], [7.3121, -1.5429, 10.1414], [10.9689, -3.6491, 11.9443], [12.8226, -0.7562, 11.9469], [12.8024, -3.6316, 13.8591], [1.813, 0.744, 13.7832], [10.9648, -3.6326, 15.5964], [5.4995, 3.65, 11.9519], [16.4641, -0.7719, 11.9781], [7.3283, 3.6443, 13.8685], [5.5051, 0.7393, 13.789], [5.4969, 3.569, 15.5683], [16.488, -0.5209, 15.8341], [9.1437, 3.6544, 11.9788], [1.8253, -0.7832, 11.9855], [10.9527, 3.6439, 13.8677], [9.1518, 0.4253, 14.0032], [9.1445, 3.6122, 15.5458], [1.8092, -0.5046, 15.7682], [12.7858, 3.6571, 11.9698], [5.4458, -0.7726, 11.9565], [5.4789, -3.6367, 13.8649], [14.561, -1.622, 16.7387], [12.7918, 3.5989, 15.5443], [5.5854, -0.5258, 15.7684], [7.3075, -3.6514, 11.9479], [9.1414, -0.7442, 11.9494], [9.141, -3.619, 13.8241], [16.4284, 0.739, 13.7951], [7.3124, -3.6296, 15.5956], [12.6245, -0.5588, 15.842], [12.802, 0.7429, 13.8042], [3.6536, 1.543, 11.9935], [11.0557, -1.5177, 13.7048], [3.647, 1.4994, 15.5143], [7.3279, 1.5193, 11.9926], [14.6191, -1.5081, 13.8116], [7.3726, 1.4998, 15.5296], [10.9527, 1.5112, 11.9974], [9.1274, 5.8062, 13.8949], [10.9379, 1.5201, 15.5247], [14.63, 1.5381, 11.9719], [3.6634, -1.4898, 13.9042], [14.6141, 1.5367, 15.5284], [9.1358, -5.7655, 11.9773], [7.2332, -1.5063, 13.7147], [9.1191, -5.7334, 15.5052], [9.1532, -1.5765, 15.9605]]}}}, {"form": 2, "energy, eV": {"r²SCAN": 0.01, "PBEsol": 0.02, "RPBE": 0.01}, "in r²SCAN": {"parts": [{"part": "Hf on Si's site", "site's depth under the top": 0.0, "moment": 0.15}, {"part": "Si adatom", "height over the top": 1.0, "straight beneath": "Hf, 3.0 down", "neighbours": {"Si": "1 at 2.27, 1 at 2.44", "Hf": "1 at 2.58, 1 at 2.97"}}], "the parts' distances from each other, from an antisite's lattice site": [2.44], "other atoms far off any site, with that distance": [["Hf", 1.0]], "its vibrations' entropy over form 1's, in k": 0.3, "its share of these defects at 300 °C": 0.49}}, {"form": 3, "energy, eV": {"r²SCAN": 0.08, "PBEsol": 0.05, "RPBE": 0.06}, "in r²SCAN": {"parts": [{"part": "Hf adatom", "height over the top": 0.45, "straight beneath": "no atom", "neighbours": {"Si": "1 at 2.59, 1 at 2.62, 1 at 2.64, 1 at 2.72", "Hf": "1 at 3.04, 1 at 3.09"}}], "dumbbell": "Hf and Si share Si's site, 2.72 Å apart.", "other atoms far off any site, with that distance": [["Si", 1.69]], "its vibrations' entropy over form 1's, in k": -1.0, "its share of these defects at 300 °C": 0.03}}, {"form": 4, "energy, eV": {"r²SCAN": 0.24, "PBEsol": 0.19, "RPBE": 0.17}, "in r²SCAN": {"parts": [{"part": "Hf adatom", "height over the top": 0.7, "straight beneath": "no atom", "neighbours": {"Si": "3 at 2.50, 1 at 2.79"}}]}}, {"form": 5, "energy, eV": {"r²SCAN": 0.8, "PBEsol": 0.77, "RPBE": 0.66}, "in r²SCAN": {"parts": [{"part": "Hf on Si's site", "site's depth under the top": 0.2}, {"part": "Si adatom", "height over the top": 1.51, "straight beneath": "no atom", "neighbours": {"Si": "1 at 2.52", "Hf": "2 at 2.62, 1 at 2.73"}}], "the parts' distances from each other, from an antisite's lattice site": [2.6], "other atoms far off any site, with that distance": [["Hf", 0.74]]}}, {"form": 6, "energy, eV": {"r²SCAN": 0.82, "PBEsol": 0.84, "RPBE": 0.68}, "in r²SCAN": {"parts": [{"part": "Hf on Si's site", "site's depth under the top": 0.2}, {"part": "Si adatom", "height over the top": 1.45, "straight beneath": "no atom", "neighbours": {"Si": "1 at 2.51", "Hf": "2 at 2.62, 1 at 2.84"}}], "the parts' distances from each other, from an antisite's lattice site": [2.55], "other atoms far off any site, with that distance": [["Hf", 1.27]]}}, {"form": 7, "energy, eV": {"r²SCAN": 0.86, "PBEsol": 0.8, "RPBE": 0.75}, "in r²SCAN": {"parts": [{"part": "Hf adatom", "height over the top": 1.2, "straight beneath": "Hf, 3.1 down", "neighbours": {"Si": "2 at 2.50, 1 at 2.61", "Hf": "1 at 3.11"}}]}}, {"form": 8, "energy, eV": {"r²SCAN": 2.45, "PBEsol": 2.29, "RPBE": 2.12}, "in r²SCAN": {"parts": [{"part": "Hf adatom", "height over the top": 1.77, "straight beneath": "no atom", "neighbours": {"Si": "1 at 2.62, 1 at 2.71", "Hf": "2 at 2.85"}, "moment": 0.61}]}}], "hops, with energies likewise": [{"hop": 1, "from form": 6, "to form": 5, "moves": ["Hf goes 0.98 Å, from off the sites to Si's site"], "saddle, eV": {"r²SCAN": 0.82, "PBEsol": 0.81, "RPBE": 0.69}}, {"hop": 2, "from form": 4, "to form": 6, "moves": ["Si goes 2.44 Å, from Si's site to off the sites"], "saddle, eV": {"r²SCAN": 1.19, "PBEsol": 1.23, "RPBE": 1.01}, "r²SCAN Vineyard prefactor from form 1, THz": 4.3}, {"hop": 3, "from form": 7, "to form": 4, "moves": ["Hf goes 2.22 Å"], "saddle, eV": {"r²SCAN": 1.51, "PBEsol": 1.41, "RPBE": 1.35}}, {"hop": 4, "from form": 4, "to form": 8, "moves": ["Hf goes 3.51 Å"], "saddle, eV": {"r²SCAN": 3.22, "PBEsol": 3.14, "RPBE": 2.88}, "r²SCAN Vineyard prefactor from form 1, THz": 4.2}, {"hop": 5, "from form": 8, "to form": 7, "moves": ["Hf goes 3.84 Å"], "saddle, eV": {"r²SCAN": 3.31, "PBEsol": 3.18, "RPBE": 2.96}, "r²SCAN Vineyard prefactor from form 1, THz": 5.9}], "directions": {"along [100]": {"the hops in one period of r²SCAN's route, each in some orientation and sense": [2, 1, 1, 2], "limiting hop": {"r²SCAN": 2, "PBEsol": 2, "RPBE": 2}, "migration barrier, eV": {"r²SCAN": 1.19, "PBEsol": 1.23, "RPBE": 1.01, "spread": "0.22 eV, or 19% of their mean size"}, "form 1 isn't on this route, whose barrier from its own lowest form is, in eV": {"r²SCAN": 0.95, "PBEsol": 1.04, "RPBE": 0.84}, "each method's limiting saddle over the plain Hf adatom on (001), eV": {"r²SCAN": 1.1, "PBEsol": 1.18, "RPBE": 0.95}, "activation energy, with its formation, eV": {"r²SCAN": 3.44, "PBEsol": 3.41, "RPBE": 3.08, "spread": "0.36 eV, or 11% of their mean size"}, "rates": {"r²SCAN unstable mode, i THz": 2.0, "r²SCAN Vineyard prefactor from form 1, in the fixed cell, THz": 4.3, "log10 of the passages over one such saddle each way, per second, over the number of defects in the lowest form": {"100 °C": {"r²SCAN": -3.4, "PBEsol": -4.0, "RPBE": -1.0, "spread": 3.0}, "300 °C": {"r²SCAN": 2.2, "PBEsol": 1.8, "RPBE": 3.8, "spread": 2.0}, "400 °C": {"r²SCAN": 3.7, "PBEsol": 3.4, "RPBE": 5.1, "spread": 1.7}}}, "log10 of the defect's own diffusion coefficient at 300 °C, in cm²/s": {"r²SCAN": -13.6, "PBEsol": -14.0, "RPBE": -12.1}, "log10 of δD, in cm³/s": {"100 °C": {"r²SCAN": -55.7, "PBEsol": -55.3, "RPBE": -50.8, "spread": 4.9}, "300 °C": {"r²SCAN": -39.5, "PBEsol": -39.2, "RPBE": -36.3, "spread": 3.2}, "400 °C": {"r²SCAN": -35.0, "PBEsol": -34.8, "RPBE": -32.3, "spread": 2.7}}, "limiting saddle, in r²SCAN": {"moving atoms": [{"element": "Si", "off the straight line": 0.63, "neighbours": {"Hf": "1 at 2.52, 1 at 2.56, 1 at 2.89"}, "Bader charge": -0.98}], "structure": {"elements, in order": "Si30Hf15Si30Hf16", "positions": [[12.7962, -3.644, 6.5], [1.828, 0.7756, 6.5], [10.9682, -3.6508, 8.3207], [12.7962, -0.7756, 8.3207], [12.7962, -3.644, 10.1414], [1.828, 0.7756, 10.1414], [7.3121, 3.6508, 6.5], [5.4841, 0.7756, 6.5], [5.4841, 3.644, 8.3207], [16.4523, -0.7756, 8.3207], [7.3121, 3.6508, 10.1414], [5.4841, 0.7756, 10.1414], [10.9682, 3.6508, 6.5], [9.1402, 0.7756, 6.5], [9.1402, 3.644, 8.3207], [1.828, -0.7756, 8.3207], [10.9682, 3.6508, 10.1414], [9.1402, 0.7756, 10.1414], [5.4841, -3.644, 6.5], [12.7962, 0.7756, 6.5], [12.7962, 3.644, 8.3207], [5.4841, -0.7756, 8.3207], [5.4841, -3.644, 10.1414], [12.7962, 0.7756, 10.1414], [9.1402, -3.644, 6.5], [16.4523, 0.7756, 6.5], [7.3121, -3.6508, 8.3207], [9.1402, -0.7756, 8.3207], [9.1402, -3.644, 10.1414], [16.4523, 0.7756, 10.1414], [10.9682, -1.5429, 6.5], [3.6561, 1.5429, 8.3207], [10.9682, -1.5429, 10.1414], [14.6242, -1.5429, 6.5], [7.3121, 1.5429, 8.3207], [14.6242, -1.5429, 10.1414], [9.1402, 5.7519, 6.5], [10.9682, 1.5429, 8.3207], [9.1402, 5.7519, 10.1414], [3.6561, -1.5429, 6.5], [14.6242, 1.5429, 8.3207], [3.6561, -1.5429, 10.1414], [7.3121, -1.5429, 6.5], [9.1402, -5.7519, 8.3207], [7.3121, -1.5429, 10.1414], [10.9652, -3.6283, 11.9937], [12.8114, -0.7729, 11.9926], [12.7582, -3.691, 13.7971], [1.8059, 0.7249, 13.8047], [10.6768, -4.459, 16.9645], [12.8106, -0.3403, 15.7719], [5.4604, 3.6656, 12.0014], [16.4316, -0.7985, 11.9729], [7.3228, 3.6362, 13.8373], [5.4931, 0.7459, 13.7937], [5.621, 3.4802, 15.6306], [16.394, -0.5519, 15.7491], [9.1326, 3.6616, 11.9556], [1.825, -0.7675, 11.975], [10.9636, 3.678, 13.8269], [9.1678, 0.7316, 13.7643], [9.1331, 3.6262, 15.522], [1.8024, -0.6272, 15.7217], [12.7993, 3.6627, 11.9585], [5.4923, -0.778, 11.9795], [5.4913, -3.6183, 13.8224], [12.7974, 0.8364, 13.7598], [12.7972, 3.6332, 15.5023], [5.5177, -0.5645, 15.7466], [7.3557, -3.6291, 12.0005], [9.146, -0.7901, 11.9654], [9.1579, -3.6477, 13.8856], [16.4251, 0.7244, 13.7611], [7.3251, -3.6811, 15.5252], [9.225, -0.5637, 15.7473], [3.6481, 1.5307, 11.9849], [10.9845, -1.4628, 13.8199], [3.646, 1.4347, 15.5776], [7.3092, 1.5318, 11.9696], [14.614, -1.5053, 13.9063], [7.3778, 1.4622, 15.5071], [10.9652, 1.5407, 11.9493], [9.119, 5.7994, 13.8431], [10.9461, 1.583, 15.5013], [14.6275, 1.5469, 11.9509], [3.6593, -1.4836, 13.8456], [14.6434, 1.5857, 15.4996], [9.1419, -5.7656, 11.9783], [7.3389, -1.4903, 13.8838], [9.0575, -5.8687, 15.5657], [3.3324, 4.4592, 16.2557]]}}}, "across [100]": {"the hops in one period of r²SCAN's route, each in some orientation and sense": [5, 3, 4], "limiting hop": {"r²SCAN": 5, "PBEsol": 5, "RPBE": 5}, "migration barrier, eV": {"r²SCAN": 3.31, "PBEsol": 3.18, "RPBE": 2.96, "spread": "0.35 eV, or 11% of their mean size"}, "form 1 isn't on this route, whose barrier from its own lowest form is, in eV": {"r²SCAN": 3.07, "PBEsol": 2.98, "RPBE": 2.78}, "each method's limiting saddle over the plain Hf adatom on (001), eV": {"r²SCAN": 3.22, "PBEsol": 3.13, "RPBE": 2.89}, "activation energy, with its formation, eV": {"r²SCAN": 5.56, "PBEsol": 5.36, "RPBE": 5.03, "spread": "0.53 eV, or 10% of their mean size"}, "rates": {"r²SCAN unstable mode, i THz": 1.8, "r²SCAN Vineyard prefactor from form 1, in the fixed cell, THz": 5.9, "log10 of the passages over one such saddle each way, per second, over the number of defects in the lowest form": {"100 °C": {"r²SCAN": -31.9, "PBEsol": -30.1, "RPBE": -27.2, "spread": 4.7}, "300 °C": {"r²SCAN": -16.3, "PBEsol": -15.2, "RPBE": -13.2, "spread": 3.1}, "400 °C": {"r²SCAN": -12.0, "PBEsol": -11.0, "RPBE": -9.4, "spread": 2.6}}}, "log10 of the defect's own diffusion coefficient at 300 °C, in cm²/s": {"r²SCAN": -31.0, "PBEsol": -30.0, "RPBE": -28.0}, "log10 of δD, in cm³/s": {"100 °C": {"r²SCAN": -83.0, "PBEsol": -80.4, "RPBE": -75.8, "spread": 7.2}, "300 °C": {"r²SCAN": -56.9, "PBEsol": -55.2, "RPBE": -52.2, "spread": 4.7}, "400 °C": {"r²SCAN": -49.6, "PBEsol": -48.3, "RPBE": -45.7, "spread": 3.9}}, "limiting saddle, in r²SCAN": {"moving atoms": [{"element": "Hf", "off the straight line": 0.43, "neighbours": {"Si": "1 at 2.48", "Hf": "1 at 2.78, 1 at 3.45"}, "Bader charge": 0.44, "moment": 0.74}], "structure": {"elements, in order": "Si30Hf15Si30Hf16", "positions": [[12.7962, -3.644, 6.5], [1.828, 0.7756, 6.5], [10.9682, -3.6508, 8.3207], [12.7962, -0.7756, 8.3207], [12.7962, -3.644, 10.1414], [1.828, 0.7756, 10.1414], [7.3121, 3.6508, 6.5], [5.4841, 0.7756, 6.5], [5.4841, 3.644, 8.3207], [16.4523, -0.7756, 8.3207], [7.3121, 3.6508, 10.1414], [5.4841, 0.7756, 10.1414], [10.9682, 3.6508, 6.5], [9.1402, 0.7756, 6.5], [9.1402, 3.644, 8.3207], [1.828, -0.7756, 8.3207], [10.9682, 3.6508, 10.1414], [9.1402, 0.7756, 10.1414], [5.4841, -3.644, 6.5], [12.7962, 0.7756, 6.5], [12.7962, 3.644, 8.3207], [5.4841, -0.7756, 8.3207], [5.4841, -3.644, 10.1414], [12.7962, 0.7756, 10.1414], [9.1402, -3.644, 6.5], [16.4523, 0.7756, 6.5], [7.3121, -3.6508, 8.3207], [9.1402, -0.7756, 8.3207], [9.1402, -3.644, 10.1414], [16.4523, 0.7756, 10.1414], [10.9682, -1.5429, 6.5], [3.6561, 1.5429, 8.3207], [10.9682, -1.5429, 10.1414], [14.6242, -1.5429, 6.5], [7.3121, 1.5429, 8.3207], [14.6242, -1.5429, 10.1414], [9.1402, 5.7519, 6.5], [10.9682, 1.5429, 8.3207], [9.1402, 5.7519, 10.1414], [3.6561, -1.5429, 6.5], [14.6242, 1.5429, 8.3207], [3.6561, -1.5429, 10.1414], [7.3121, -1.5429, 6.5], [9.1402, -5.7519, 8.3207], [7.3121, -1.5429, 10.1414], [10.9696, -3.6348, 11.9652], [12.8, -0.7817, 11.988], [12.8001, -3.6481, 13.8695], [1.8342, 0.7315, 13.8037], [10.9628, -3.6809, 15.5213], [12.7932, -0.5001, 15.7559], [5.478, 3.6668, 11.9714], [16.447, -0.7859, 11.9789], [7.309, 3.6591, 13.869], [5.467, 0.7713, 13.7924], [5.478, 3.5967, 15.5462], [16.4993, -0.4983, 15.7978], [9.1358, 3.6634, 11.9575], [1.8254, -0.777, 11.9771], [10.9662, 3.6546, 13.8455], [9.1396, 0.7627, 13.7781], [9.1416, 3.6081, 15.5376], [1.9669, -0.7633, 15.7277], [12.7981, 3.6551, 11.9421], [5.4975, -0.761, 11.9716], [5.4758, -3.6319, 13.8395], [12.794, 0.772, 13.7768], [12.792, 3.6306, 15.5248], [5.4735, -0.5379, 15.747], [7.3129, -3.6333, 11.9526], [9.1438, -0.7792, 11.9805], [9.1415, -3.6061, 13.8255], [16.4462, 0.7395, 13.7839], [7.2922, -3.6475, 15.5028], [9.1364, -0.5143, 15.752], [3.6538, 1.5315, 11.9643], [10.9737, -1.4754, 13.8776], [3.6301, 1.4968, 15.5718], [7.3067, 1.5386, 11.9736], [14.6298, -1.4889, 13.9052], [7.3107, 1.5135, 15.5194], [10.9676, 1.5322, 11.9643], [9.1309, 5.7961, 13.8525], [10.9672, 1.5292, 15.5147], [14.6236, 1.5325, 11.9679], [3.6828, -1.5045, 13.8009], [14.626, 1.524, 15.5098], [9.1395, -5.7627, 11.9647], [7.3111, -1.4738, 13.8618], [9.1217, -5.7208, 15.4825], [1.1629, 0.4464, 17.7357]]}}}}, "for reference, copper's adatom on (111), calculated alike": {"migration barrier, eV": {"r²SCAN": 0.05, "PBEsol": 0.05, "RPBE": 0.05}, "activation energy, with its formation, eV": {"r²SCAN": 0.94, "PBEsol": 0.99, "RPBE": 0.75}}, "doubts": ["Some of these results are doubtful; see the notes after them."], "notes_on_the_results": {"doubts": ["The potential's search left paths untried or unsettled that might be lower.", "The search found other magnetic states, lower by up to 0.17 eV in r²SCAN, 0.03 eV in PBEsol and 0.07 eV in RPBE. Their energies are used, but their structures weren't relaxed again. r²SCAN tends to overstate metals' magnetism.", "In r²SCAN the Si adatom on (001) forms for under 0.15 eV, so in equilibrium this face wouldn't stay as it was cut."]}, "run_times": ["r²SCAN relaxation of the crystal, and its stresses in each functional, in the DFT code (6 atoms): 218 s on 16 vCPUs (AMD EPYC).", "r²SCAN relaxation of the clean face in the DFT code (18 atoms): 16 s on 16 vCPUs (AMD EPYC).", "r²SCAN relaxation, 9 runs (90 to 91 atoms): 9 to 16 s each on one H100.", "r²SCAN single point, with a search for lower electronic states, in the DFT code (90 atoms): 417 s on 16 vCPUs (Intel Xeon).", "PBEsol single point, with a search for lower electronic states, in the DFT code, 14 runs (90 to 91 atoms): 16 to 32 s each on one H100.", "RPBE single point, with a search for lower electronic states, in the DFT code, 14 runs (90 to 91 atoms): 14 to 34 s each on one H100.", "r²SCAN vibrations in the DFT code (90 atoms): 61 s on one H100.", "search for forms and paths on a learned potential (91 atoms): 4,391 s on 16 vCPUs (Intel Xeon).", "r²SCAN single points on proposed structures in the DFT code, 8 runs (91 atoms): 16 to 22 s each on one H100.", "r²SCAN climbing-image elastic band in the DFT code, 6 runs (91 atoms): 30 to 46 s each on one H100.", "r²SCAN single point, with a search for lower electronic states, in the DFT code, 13 runs (91 atoms): 23 to 75 s each on one H100.", "r²SCAN vibrations, for some of the atoms, in the DFT code, 9 runs (91 atoms): 155 to 188 s each on one H100."]}